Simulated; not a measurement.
{"formula": "Gd3Y5O12", "space_group": "P1", "property": "effective masses", "method": {"name": "r²SCAN without spin–orbit coupling or phonons, as the bare bands' conductivity masses, averaged over each edge's carriers at 300 K", "program": "The DFT code and BoltzTraP2 26.3.1", "known_error": "We have no test on magnets or on bands as narrow as its holes', whose masses depend strongly on the functional, and whose real carriers often hop as small polarons."}, "notes": ["A carrier's mass is the harmonic mean over directions.", "The distance to the next band is the least at one k-point, among the states within 0.1 eV of the edge.", "A density-of-states mass is that of one band with both spins which would hold as many carriers.", "Spin–orbit coupling on its heavy atoms can change the masses markedly.", "The moments are held in their order, which a real crystal may have lost at 300 K. Another order, even of nearly the same energy, can halve or double a heavy mass.", "Coordinates of k are in the reciprocal axes of the conventional cell.", "The remaining notes are on the crystal's structure and ground state.", "The gap in r²SCAN is typically 20 to 30% too narrow, by our tests.", "r²SCAN can choose the wrong magnetic order, or give one to a crystal that really has none."], "caution": "The crystal's structure or ground state is in some doubt; see the notes after the results.", "structure": {"cell": {"a": 9.242, "b": 9.25, "c": 9.251, "alpha": 109.49, "beta": 109.4, "gamma": 109.46}, "sites": [["Gd", "1a", 0, 0, 0], ["Gd", "1a", 0.0315, 0.7498, 0.2182], ["Gd", "1a", 0.2193, 0.968, 0.6878], ["Gd", "1a", 0.2836, 0.4677, 0.2509], ["Gd", "1a", 0.5017, 0.9365, 0.4358], ["Gd", "1a", 0.7816, 0.4668, 0.7489], ["Y", "1a", 0.0005, 0.4988, 0.5008], ["Y", "1a", 0.2492, 0.219, 0.4696], ["Y", "1a", 0.2513, 0.7161, 0.967], ["Y", "1a", 0.4679, 0.6848, 0.7191], ["Y", "1a", 0.4998, 0.4355, 0.936], ["Y", "1a", 0.5346, 0.2509, 0.2185], ["Y", "1a", 0.7171, 0.9681, 0.1848], ["Y", "1a", 0.7506, 0.2182, 0.9693], ["Y", "1a", 0.7508, 0.7173, 0.4668], ["Y", "1a", 0.9677, 0.1849, 0.7171], ["O", "1a", 0.0135, 0.7483, 0.9559], ["O", "1a", 0.0193, 0.2598, 0.9973], ["O", "1a", 0.0234, 0.4458, 0.7276], ["O", "1a", 0.2085, 0.4463, 0.4598], ["O", "1a", 0.2198, 0.2313, 0.7098], ["O", "1a", 0.2404, 0.6764, 0.1947], ["O", "1a", 0.2615, 0.7568, 0.7401], ["O", "1a", 0.2848, 0.2071, 0.2322], ["O", "1a", 0.2928, 0.993, 0.4801], ["O", "1a", 0.479, 0.9878, 0.2031], ["O", "1a", 0.4826, 0.178, 0.9399], ["O", "1a", 0.4907, 0.6862, 0.9797], ["O", "1a", 0.5144, 0.4899, 0.198], ["O", "1a", 0.5178, 0.4565, 0.6966], ["O", "1a", 0.5252, 0.7288, 0.5132], ["O", "1a", 0.7109, 0.1861, 0.7007], ["O", "1a", 0.7158, 0.9476, 0.9265], ["O", "1a", 0.7397, 0.4783, 0.4969], ["O", "1a", 0.7634, 0.9573, 0.4358], ["O", "1a", 0.7785, 0.4862, 0.0097], ["O", "1a", 0.7939, 0.2497, 0.2393], ["O", "1a", 0.9784, 0.704, 0.4271], ["O", "1a", 0.9795, 0.9812, 0.2416], ["O", "1a", 0.9859, 0.9454, 0.7349]], "relaxed_in": "r²SCAN", "starting_structure": "a calculated one from the Materials Project"}, "values": {"electron_mass_mₑ": 0.66, "electron_masses_by_direction_mₑ": {"at 6° from [101]": 0.67, "across that direction": 0.65}, "electron_density_of_states_mass_mₑ": 0.47, "effective_density_of_conduction_states_at_300_K_per_cm3": 8e+18, "conduction_bottom_at": "Γ", "distance_to_the_next_conduction_band_of_its_spin_eV": 0.4, "distance_to_the_conduction_bottom_of_the_other_spin_eV": 0.03, "hole_mass_mₑ": 6.6, "hole_masses_by_direction_mₑ": {"at 11° from [1−1−1]": 4.7, "at 18° from [101]": 5.7, "at 6° from [110]": 14}, "hole_density_of_states_mass_mₑ": 4.9, "effective_density_of_valence_states_at_300_K_per_cm3": 2.7e+20, "valence_top_at": "near k = (0.21, 0.22, −0.22)", "distance_to_the_next_valence_band_of_its_spin_eV": 0.0, "distance_to_the_valence_top_of_the_other_spin_eV": 0.09}, "ground_state": {"method": "r²SCAN", "program": "dft", "energy_above_hull_meV_per_atom": 1, "magnetic_order": "ferrimagnetic", "kind_of_order_is_decided_in_this_method": false}, "notes_on_the_results": {"notes": ["The remaining notes are on the crystal's structure and ground state.", "The magnetic order is undecided, since the lowest states are too close to rank with confidence.", "The gap depends on the order: in r²SCAN and on the same k-points, another state, with opposed spins and no net moment, has a gap that is 0.06 eV wider."]}, "run_times": {"this_property": ["r²SCAN single point with band energies, 10 runs (40 atoms, 4×4×4 k-mesh, spin-polarised): from 95 s (bands at 1 k-point) to 6.3 min (bands at 160 k-points) on 16 vCPUs (AMD EPYC), summing to 43 min.", "BoltzTraP2, band interpolation and Boltzmann transport (40 atoms, 29 bands, 558 irreducible k-points): 13 s on 4 vCPUs (AMD EPYC).", "Together these used 12 vCPU-hours."]}}